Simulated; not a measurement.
{"formula": "AuS", "space_group": "C2/c", "property": "electric field gradients and quadrupole couplings", "method": {"name": "r²SCAN", "program": "dft", "known_error": "These runs use's own PAW data, which differ from the ground state's."}, "notes": ["The gradients are for atoms at rest. Vzz is the tensor's principal value of largest size. A coupling is the size of eQVzz/h, for the isotope's tabulated quadrupole moment Q (Stone, IAEA, INDC(NDS)-0833, 2021).", "Spin–orbit coupling is left out, which can move the gradients at and beside Au. In our tests it moved some heavy elements' by next to nothing, and Bi's in Bi₂Se₃ by over half."], "caution": "Some of these results are doubtful; see the notes after them.", "values": {"sites": {"Au": {"Vzz_1e21_V_per_m2": -31.6, "asymmetry": 0.82, "Vzz_axis": "towards a neighbouring S", "isotope": "197Au", "quadrupole_coupling_size_MHz": 418, "highest_NQR_line_MHz": 231}, "S": {"Vzz_1e21_V_per_m2": 5.93, "asymmetry": 0.36, "isotope": "33S", "quadrupole_coupling_size_MHz": 9.95, "highest_NQR_line_MHz": 5.09}}}, "structure": {"cell": {"a": 5.875, "b": 4.577, "c": 6.365, "beta": 108.44}, "sites": [["Au", "4c", 0.25, 0.25, 0], ["S", "4e", 0, 0.0897, 0.25]], "relaxed_in": "r²SCAN", "starting_structure": "a guess, made by putting other elements into a known structure and scaling its cell"}, "ground_state": {"method": "r²SCAN", "program": "dft", "energy_above_hull_meV_per_atom": 77, "magnetic_order": "none"}, "notes_on_the_results": {"notes": ["By Löwdin's projections in the DFT code, Au's d orbitals hold 9.53 electrons, and dxy + dx²−y² − (dxz + dyz)/2 − dz² is +0.21, with z along the axis of Vzz. These counts move charge from anions to cations, so they compare only between sites with like neighbours, and to about 0.03 electron. A positive imbalance makes Vzz more positive, but uneven p orbitals, which aren't counted, often outweigh it.", "The gradient at Au is less sure than the known error says. Those of linear gold(I) were 11 to 38% too small, and those of square-planar gold(III) up to 1.9 mm/s off, most of all where the measured one is near zero.", "At S, a coarser mesh of k-points may change the gradient by up to a quarter, or by 0.04 × 10²¹ V/m² where it is small.", "Where the asymmetry is near 1, Vzz's sign and axis say little.", "The remaining notes are on the crystal's structure and ground state.", "The crystal's relaxation moved far from the starting structure.", "The crystal lies 77 meV per atom above another structure of this formula, one built by analogy with a form of AuSe, in space group C2/m."]}, "run_times": {"this_property": ["r²SCAN single point with electric field gradients (4 atoms, 12,996 k-points): 57 s on 16 vCPUs (Intel Xeon).", "r²SCAN single point with electric field gradients on a coarser k-mesh as a check (4 atoms, 4,752 k-points): 62 s on 4 vCPUs (Intel Xeon).", "r²SCAN single point (4 atoms, 2,888 k-points): 14 s on 16 vCPUs (AMD EPYC).", "Together these used 23 vCPU-minutes."]}}